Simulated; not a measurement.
{"material": "amorphous Sc₀.₈Ta₀.₂O₁.₇ on InSb", "family": "amorphous insulators on silicon, germanium and other cubic channels", "design": {"channel": "InSb", "host": "Sc", "guest": "Ta", "share": 0.2, "nitrogen": 0}, "what": "one periodic stack of amorphous Sc₀.₈Ta₀.₂O₁.₇ and InSb(001), with two interfaces", "formula": "In48Sc53Ta13O124Sb40", "method": "A stack is periodic, with two abrupt interfaces on InSb(001), and has no native oxide, interlayer, hydrogen or fixed charge. Both of the channel's faces end in In. The insulator has just enough extra anions to take the electrons of the faces' cut bonds. The insulator was melted and quenched between the faces by the learned potential PET-MAD, with every mass set to 25 u, under restraints that keep the channel whole, its back bonds free of anions, the anions apart and the film unpolarised. Then r²SCAN relaxed it for up to about eight steps at one k-point, with the channel's inner planes held, and lined up the two sides by the potentials at their atoms. The insulator's edges are medians over 6 cells of the glass alone, which PET-MAD quenched and r²SCAN relaxed. They are from PBE0 with 1/ε∞ of exact exchange, in one snapshot of PET-MAD's zero-point and 300 K vibrations. The channel's edges are HSE06's at r²SCAN's lattice, with the valence edge raised as spin–orbit coupling raises r²SCAN's. The code is our DFT code, but for the channel's lattice and spin–orbit shift and the glass's ε∞, which are VASP's.", "check_against_measurements": {"summary": "This method failed its check, against internal photoemission from one group on 12 channels and photoemission from seven groups on silicon. Between channels, a change in the insulator's conduction edge over the channel's valence edge was 0.68 eV off (root mean square), where 0.5 was allowed and predicting no change gives 0.70. A change of insulator was 0.69 eV off for electrons, against 0.64, and 0.87 for holes, against 0.92. Without silica, both were about twice as far off as predicting no change. Against internal photoemission, the conduction edges of insulators other than silica lay 0.5 eV too low on silicon, on average, and 0.5 eV too high on germanium. Barriers for holes were 0.7 eV too high on average, and Al₂O₃'s and HfO₂'s on silicon 0.9 to 2.3 eV too high. Nine of the alloy channels weren't compared, SiGe among them. The channel's gap, which the barrier for electrons subtracts, is unchecked, as are the density, the permittivity and the bonds.", "properties": {}}, "caveats": ["The potential feels no long-range field, and it sets where the ions near the interface end up, and so the interface's dipole. Melting eight pairs again in r²SCAN moved their mean barriers by up to 0.7 eV, and the standard errors leave that out.", "A stack has a gap if r²SCAN gives it over 0.3 eV at its one k-point. The others are averaged in, and the mean is unsound if they are the majority.", "By our own rule, a cell is partly crystallised if its cations' strongest Bragg peak is over half a perfect crystal's. Glassy ones have 0.15 to 0.4 of it, and some lie between.", "The hybrid's gaps of these glasses can miss those of real films by about 2 eV either way. Silica's is 9.9 eV against a measured 8.9 (Afanas'ev and Stesmans, 2000)."], "caution": "Some of these results are doubtful; see the notes after them.", "this_stack": {"electron_barrier_ev": 3.34, "hole_barrier_ev": 2.42, "r2scan_gap_at_one_k_point_ev": 0.861}, "mean_of_all_stacks": {"electron_barrier_ev": 3.161, "hole_barrier_ev": 2.598, "percent_with_a_gap": 100.0}, "partly_crystallised": false, "strongest_bragg_peak_of_the_cations": 0.233, "mean_atom_of_the_channel_faces": {"bonds_to_insulator_anions": 2.062, "bonds_to_insulator_cations": 0.188, "bonds_along_the_face": 0.0, "share_with_under_four_bonds": 0.125}, "largest_force_left_ev_angstrom": 0.225, "quench_ps": 13.8, "structure_from_learned_potential": {"lattice_angstrom": [[13.113, 0.0, 0.0], [0.0, 13.113, 0.0], [0.0, 0.0, 33.987]], "sites_fractional": [["In", 0.9853, 0.9922, 0.4751], ["In", 0.2933, 0.2751, 0.4872], ["In", 0.9821, 0.4382, 0.4893], ["In", 0.2131, 0.7083, 0.4854], ["In", 0.5028, 0.9767, 0.4823], ["In", 0.7502, 0.2696, 0.4772], ["In", 0.4881, 0.5126, 0.4796], ["In", 0.7769, 0.697, 0.4999], ["Sb", 0.133, 0.3583, 0.4364], ["Sb", 0.3774, 0.1168, 0.438], ["Sb", 0.1196, 0.8591, 0.4359], ["Sb", 0.3574, 0.6239, 0.4312], ["Sb", 0.6229, 0.3902, 0.4293], ["Sb", 0.8584, 0.1208, 0.432], ["Sb", 0.6406, 0.8442, 0.4435], ["Sb", 0.8887, 0.6011, 0.4405], ["In", 0.9977, 0.2453, 0.3868], ["In", 0.2462, 0.9951, 0.3881], ["In", 0.9957, 0.7425, 0.3864], ["In", 0.2408, 0.4907, 0.3849], ["In", 0.5004, 0.248, 0.3872], ["In", 0.7371, 0.9854, 0.387], ["In", 0.4995, 0.7501, 0.388], ["In", 0.7551, 0.5041, 0.3845], ["Sb", 0.125, 0.125, 0.3376], ["Sb", 0.375, 0.375, 0.3376], ["Sb", 0.125, 0.625, 0.3376], ["Sb", 0.375, 0.875, 0.3376], ["Sb", 0.625, 0.125, 0.3376], ["Sb", 0.875, 0.375, 0.3376], ["Sb", 0.625, 0.625, 0.3376], ["Sb", 0.875, 0.875, 0.3376], ["In", 0.0, 0.0, 0.2894], ["In", 0.25, 0.25, 0.2894], ["In", 0.0, 0.5, 0.2894], ["In", 0.25, 0.75, 0.2894], ["In", 0.5, 0.0, 0.2894], ["In", 0.75, 0.25, 0.2894], ["In", 0.5, 0.5, 0.2894], ["In", 0.75, 0.75, 0.2894], ["Sb", 0.125, 0.375, 0.2411], ["Sb", 0.375, 0.125, 0.2411], ["Sb", 0.125, 0.875, 0.2411], ["Sb", 0.375, 0.625, 0.2411], ["Sb", 0.625, 0.375, 0.2411], ["Sb", 0.875, 0.125, 0.2411], ["Sb", 0.625, 0.875, 0.2411], ["Sb", 0.875, 0.625, 0.2411], ["In", 0.0, 0.25, 0.1929], ["In", 0.25, 0.0, 0.1929], ["In", 0.0, 0.75, 0.1929], ["In", 0.25, 0.5, 0.1929], ["In", 0.5, 0.25, 0.1929], ["In", 0.75, 0.0, 0.1929], ["In", 0.5, 0.75, 0.1929], ["In", 0.75, 0.5, 0.1929], ["Sb", 0.125, 0.125, 0.1447], ["Sb", 0.375, 0.375, 0.1447], ["Sb", 0.125, 0.625, 0.1447], ["Sb", 0.375, 0.875, 0.1447], ["Sb", 0.625, 0.125, 0.1447], ["Sb", 0.875, 0.375, 0.1447], ["Sb", 0.625, 0.625, 0.1447], ["Sb", 0.875, 0.875, 0.1447], ["In", 0.0146, 0.9943, 0.0952], ["In", 0.2457, 0.2575, 0.0955], ["In", 0.0018, 0.4976, 0.097], ["In", 0.2551, 0.7476, 0.0932], ["In", 0.4906, 0.0107, 0.0986], ["In", 0.7425, 0.2585, 0.0939], ["In", 0.4971, 0.5042, 0.0871], ["In", 0.7526, 0.7415, 0.0979], ["Sb", 0.1364, 0.3993, 0.0452], ["Sb", 0.3767, 0.1373, 0.0467], ["Sb", 0.1264, 0.8651, 0.0429], ["Sb", 0.375, 0.649, 0.031], ["Sb", 0.6254, 0.3665, 0.0336], ["Sb", 0.9072, 0.1533, 0.0543], ["Sb", 0.6234, 0.8795, 0.0593], ["Sb", 0.8623, 0.6031, 0.0491], ["In", 0.0193, 0.2694, 0.9969], ["In", 0.3027, 0.9613, 0.0088], ["In", 0.9543, 0.7491, 0.0025], ["In", 0.1808, 0.5758, 0.991], ["In", 0.4822, 0.2443, 0.984], ["In", 0.7832, 0.9988, 0.0305], ["In", 0.52, 0.8129, 0.9908], ["In", 0.7995, 0.4554, 0.9887], ["O", 0.9651, 0.832, 0.8855], ["Sc", 0.5569, 0.462, 0.7861], ["O", 0.8594, 0.5988, 0.7345], ["O", 0.9605, 0.2225, 0.656], ["O", 0.3741, 0.2902, 0.9455], ["O", 0.8367, 0.2416, 0.5887], ["Sc", 0.2764, 0.2599, 0.5828], ["Sc", 0.6739, 0.0902, 0.9279], ["O", 0.9167, 0.5666, 0.6179], ["O", 0.7627, 0.3915, 0.7423], ["Sc", 0.8592, 0.9007, 0.5744], ["O", 0.3341, 0.7727, 0.5181], ["O", 0.3025, 0.5789, 0.5572], ["Ta", 0.8099, 0.7242, 0.7441], ["O", 0.2833, 0.4042, 0.6031], ["O", 0.8002, 0.9709, 0.9072], ["O", 0.5112, 0.1358, 0.6813], ["O", 0.0673, 0.6766, 0.9674], ["Ta", 0.1084, 0.9869, 0.806], ["Sc", 0.8416, 0.0751, 0.7985], ["O", 0.1539, 0.419, 0.8654], ["Sc", 0.6344, 0.6908, 0.8389], ["O", 0.1437, 0.5678, 0.6079], ["Sc", 0.7262, 0.0994, 0.611], ["O", 0.5401, 0.13, 0.9494], ["O", 0.8963, 0.1023, 0.8583], ["O", 0.4747, 0.8775, 0.7446], ["O", 0.2331, 0.0598, 0.7982], ["O", 0.0743, 0.4849, 0.7674], ["Sc", 0.297, 0.3064, 0.8994], ["O", 0.5836, 0.8518, 0.8214], ["O", 0.1302, 0.6863, 0.7653], ["O", 0.5955, 0.6203, 0.896], ["Sc", 0.0621, 0.3618, 0.7992], ["O", 0.9459, 0.433, 0.6867], ["Sc", 0.1595, 0.993, 0.7016], ["O", 0.7342, 0.5286, 0.9419], ["Sc", 0.0798, 0.1335, 0.6381], ["O", 0.9697, 0.6535, 0.8403], ["O", 0.9966, 0.2829, 0.8767], ["Sc", 0.0589, 0.8084, 0.7497], ["O", 0.4552, 0.6853, 0.8442], ["O", 0.1455, 0.8868, 0.5657], ["Sc", 0.1148, 0.6966, 0.8252], ["O", 0.4378, 0.391, 0.7505], ["Sc", 0.5327, 0.7427, 0.7289], ["O", 0.773, 0.1336, 0.7476], ["O", 0.8687, 0.8824, 0.0016], ["Sc", 0.5981, 0.5559, 0.566], ["O", 0.702, 0.2166, 0.6525], ["O", 0.8608, 0.8137, 0.6989], ["Sc", 0.4798, 0.5346, 0.871], ["Sc", 0.0363, 0.3025, 0.6985], ["O", 0.0369, 0.7561, 0.6215], ["O", 0.4011, 0.2162, 0.5395], ["O", 0.7815, 0.6027, 0.8657], ["O", 0.7424, 0.4214, 0.6578], ["Sc", 0.9058, 0.4517, 0.7461], ["O", 0.4314, 0.9877, 0.8043], ["Sc", 0.1727, 0.477, 0.5574], ["Sc", 0.0847, 0.1606, 0.896], ["O", 0.9662, 0.9733, 0.5367], ["O", 0.2119, 0.3287, 0.5356], ["O", 0.9971, 0.0398, 0.781], ["O", 0.1025, 0.2599, 0.9433], ["Sc", 0.8393, 0.2465, 0.8675], ["O", 0.9551, 0.9603, 0.6235], ["O", 0.7338, 0.0199, 0.6611], ["O", 0.0856, 0.8431, 0.8139], ["O", 0.6174, 0.5349, 0.8304], ["Ta", 0.3652, 0.6421, 0.7994], ["Sc", 0.2303, 0.2082, 0.7421], ["O", 0.6001, 0.9774, 0.8998], ["O", 0.4176, 0.496, 0.8168], ["O", 0.2337, 0.1763, 0.8792], ["Sc", 0.5423, 0.2382, 0.6354], ["O", 0.3356, 0.2299, 0.6975], ["O", 0.0793, 0.0205, 0.8585], ["O", 0.9262, 0.3754, 0.965], ["O", 0.0809, 0.6043, 0.6876], ["O", 0.1789, 0.3391, 0.7156], ["O", 0.4043, 0.9798, 0.6185], ["O", 0.8289, 0.8012, 0.6248], ["O", 0.9205, 0.4517, 0.8094], ["O", 0.5935, 0.5058, 0.7264], ["O", 0.1825, 0.9991, 0.6428], ["Sc", 0.342, 0.3582, 0.7979], ["Ta", 0.0281, 0.5203, 0.649], ["O", 0.6817, 0.0257, 0.81], ["O", 0.6811, 0.7448, 0.7165], ["O", 0.3685, 0.21, 0.7772], ["Sc", 0.3463, 0.1381, 0.8339], ["O", 0.1251, 0.6374, 0.5285], ["O", 0.5833, 0.4418, 0.5251], ["O", 0.8437, 0.7676, 0.5475], ["O", 0.5533, 0.4015, 0.8888], ["Ta", 0.8946, 0.522, 0.8558], ["O", 0.816, 0.4053, 0.8756], ["O", 0.9783, 0.5298, 0.9013], ["Sc", 0.4242, 0.0873, 0.5739], ["Sc", 0.8681, 0.7783, 0.8334], ["O", 0.4183, 0.9252, 0.9701], ["O", 0.1723, 0.9154, 0.7543], ["O", 0.5473, 0.3257, 0.5859], ["O", 0.1027, 0.3974, 0.647], ["O", 0.8636, 0.7314, 0.9444], ["Sc", 0.7212, 0.6773, 0.924], ["O", 0.6647, 0.6303, 0.6143], ["Sc", 0.3338, 0.9373, 0.7624], ["O", 0.6612, 0.9502, 0.7308], ["O", 0.1622, 0.491, 0.9379], ["O", 0.2546, 0.0579, 0.5669], ["O", 0.8219, 0.2285, 0.8123], ["Sc", 0.8072, 0.6599, 0.5948], ["O", 0.4587, 0.5949, 0.6033], ["Sc", 0.1426, 0.7143, 0.5809], ["Ta", 0.9584, 0.8406, 0.6524], ["O", 0.7333, 0.597, 0.544], ["O", 0.2861, 0.7536, 0.5997], ["O", 0.4729, 0.6626, 0.6854], ["O", 0.5978, 0.3178, 0.8081], ["O", 0.3424, 0.5073, 0.8972], ["Sc", 0.4298, 0.5237, 0.7132], ["O", 0.3322, 0.7857, 0.7962], ["Sc", 0.8293, 0.2993, 0.6429], ["O", 0.0511, 0.1445, 0.5755], ["O", 0.5027, 0.6293, 0.5263], ["O", 0.6245, 0.2238, 0.5125], ["Ta", 0.1123, 0.0258, 0.5501], ["Sc", 0.5666, 0.9273, 0.5953], ["O", 0.055, 0.8719, 0.6942], ["O", 0.244, 0.6007, 0.8307], ["Ta", 0.5239, 0.3083, 0.5331], ["Sc", 0.0335, 0.3859, 0.9192], ["Sc", 0.4594, 0.0198, 0.9131], ["Sc", 0.9569, 0.2733, 0.5568], ["Sc", 0.433, 0.8504, 0.839], ["O", 0.1992, 0.3015, 0.7919], ["O", 0.5765, 0.0987, 0.6007], ["O", 0.0251, 0.4157, 0.549], ["O", 0.4928, 0.6383, 0.7683], ["Sc", 0.6678, 0.1066, 0.7063], ["O", 0.3803, 0.922, 0.8824], ["O", 0.7481, 0.716, 0.7955], ["Sc", 0.7175, 0.8763, 0.6793], ["Sc", 0.7204, 0.266, 0.7729], ["O", 0.3089, 0.0214, 0.7134], ["Sc", 0.2664, 0.9193, 0.604], ["O", 0.9994, 0.0511, 0.9258], ["O", 0.527, 0.3671, 0.6709], ["O", 0.8499, 0.9287, 0.8321], ["O", 0.7314, 0.7826, 0.8729], ["O", 0.1936, 0.2245, 0.6303], ["O", 0.1253, 0.0608, 0.4985], ["Sc", 0.6954, 0.9278, 0.8573], ["Ta", 0.2078, 0.5378, 0.8867], ["O", 0.8885, 0.3081, 0.505], ["O", 0.1399, 0.6694, 0.8867], ["Sc", 0.5434, 0.7037, 0.6342], ["O", 0.6956, 0.2098, 0.8891], ["Ta", 0.6513, 0.3969, 0.6982], ["Ta", 0.9367, 0.9791, 0.8853], ["Ta", 0.5735, 0.9766, 0.7757], ["O", 0.5976, 0.8464, 0.6457], ["Sc", 0.4685, 0.2354, 0.7314], ["Sc", 0.3726, 0.0955, 0.6652], ["O", 0.316, 0.4915, 0.6751], ["Sc", 0.3154, 0.5465, 0.6196], ["O", 0.4946, 0.9796, 0.5413], ["O", 0.3941, 0.195, 0.6177], ["O", 0.4955, 0.7863, 0.5831], ["O", 0.3829, 0.2986, 0.8497], ["Ta", 0.3965, 0.6967, 0.5577], ["Sc", 0.9984, 0.6927, 0.9136], ["Sc", 0.2527, 0.3464, 0.6647], ["O", 0.4208, 0.3706, 0.4945], ["O", 0.6242, 0.2662, 0.7244], ["O", 0.6535, 0.7832, 0.9588], ["O", 0.724, 0.9644, 0.5793], ["O", 0.1158, 0.138, 0.7033], ["Sc", 0.164, 0.5596, 0.7347], ["O", 0.7211, 0.0151, 0.9753], ["O", 0.4669, 0.1303, 0.8695], ["Sc", 0.7761, 0.8796, 0.9551], ["O", 0.9808, 0.3113, 0.753], ["Sc", 0.5535, 0.2624, 0.8628], ["Sc", 0.6832, 0.4786, 0.8883], ["O", 0.9192, 0.7888, 0.7733], ["O", 0.5468, 0.1042, 0.7555], ["O", 0.3133, 0.5743, 0.7516]]}, "structure_after_r2scan": {"lattice_angstrom": [[13.113, 0.0, 0.0], [0.0, 13.113, 0.0], [0.0, 0.0, 33.987]], "sites_fractional": [["In", 0.9818, 0.9961, 0.4735], ["In", 0.2873, 0.2898, 0.4906], ["In", 0.9683, 0.4311, 0.4939], ["In", 0.2077, 0.7185, 0.4843], ["In", 0.4982, 0.9876, 0.483], ["In", 0.7443, 0.2698, 0.482], ["In", 0.489, 0.5187, 0.4796], ["In", 0.7596, 0.712, 0.4974], ["Sb", 0.1247, 0.3622, 0.4391], ["Sb", 0.3724, 0.1262, 0.4397], ["Sb", 0.1133, 0.8626, 0.4337], ["Sb", 0.3529, 0.6258, 0.432], ["Sb", 0.6245, 0.3923, 0.4307], ["Sb", 0.8526, 0.1262, 0.4331], ["Sb", 0.6322, 0.8514, 0.4433], ["Sb", 0.8825, 0.601, 0.4436], ["In", 0.997, 0.2454, 0.3874], ["In", 0.2486, 0.9983, 0.3888], ["In", 0.9908, 0.7366, 0.3869], ["In", 0.2384, 0.4893, 0.3858], ["In", 0.5006, 0.2487, 0.3883], ["In", 0.738, 0.987, 0.387], ["In", 0.4961, 0.7481, 0.3882], ["In", 0.7568, 0.5053, 0.3852], ["Sb", 0.125, 0.125, 0.3376], ["Sb", 0.375, 0.375, 0.3376], ["Sb", 0.125, 0.625, 0.3376], ["Sb", 0.375, 0.875, 0.3376], ["Sb", 0.625, 0.125, 0.3376], ["Sb", 0.875, 0.375, 0.3376], ["Sb", 0.625, 0.625, 0.3376], ["Sb", 0.875, 0.875, 0.3376], ["In", 0.0, 0.0, 0.2894], ["In", 0.25, 0.25, 0.2894], ["In", 0.0, 0.5, 0.2894], ["In", 0.25, 0.75, 0.2894], ["In", 0.5, 0.0, 0.2894], ["In", 0.75, 0.25, 0.2894], ["In", 0.5, 0.5, 0.2894], ["In", 0.75, 0.75, 0.2894], ["Sb", 0.125, 0.375, 0.2411], ["Sb", 0.375, 0.125, 0.2411], ["Sb", 0.125, 0.875, 0.2411], ["Sb", 0.375, 0.625, 0.2411], ["Sb", 0.625, 0.375, 0.2411], ["Sb", 0.875, 0.125, 0.2411], ["Sb", 0.625, 0.875, 0.2411], ["Sb", 0.875, 0.625, 0.2411], ["In", 0.0, 0.25, 0.1929], ["In", 0.25, 0.0, 0.1929], ["In", 0.0, 0.75, 0.1929], ["In", 0.25, 0.5, 0.1929], ["In", 0.5, 0.25, 0.1929], ["In", 0.75, 0.0, 0.1929], ["In", 0.5, 0.75, 0.1929], ["In", 0.75, 0.5, 0.1929], ["Sb", 0.125, 0.125, 0.1447], ["Sb", 0.375, 0.375, 0.1447], ["Sb", 0.125, 0.625, 0.1447], ["Sb", 0.375, 0.875, 0.1447], ["Sb", 0.625, 0.125, 0.1447], ["Sb", 0.875, 0.375, 0.1447], ["Sb", 0.625, 0.625, 0.1447], ["Sb", 0.875, 0.875, 0.1447], ["In", 0.0134, 0.9957, 0.0951], ["In", 0.2448, 0.2584, 0.0953], ["In", 0.0011, 0.4981, 0.0963], ["In", 0.2546, 0.7499, 0.0935], ["In", 0.4883, 0.0124, 0.0986], ["In", 0.7431, 0.2598, 0.0931], ["In", 0.4996, 0.5028, 0.0865], ["In", 0.75, 0.744, 0.0973], ["Sb", 0.1454, 0.4097, 0.0457], ["Sb", 0.3749, 0.1389, 0.0462], ["Sb", 0.1236, 0.8647, 0.0429], ["Sb", 0.378, 0.6547, 0.0323], ["Sb", 0.6289, 0.3695, 0.0322], ["Sb", 0.9132, 0.1605, 0.0538], ["Sb", 0.6252, 0.8863, 0.0585], ["Sb", 0.8605, 0.6052, 0.0484], ["In", 0.0276, 0.2815, 0.9973], ["In", 0.3001, 0.9614, 0.0093], ["In", 0.947, 0.7535, 0.0007], ["In", 0.1805, 0.599, 0.9926], ["In", 0.4816, 0.2495, 0.9842], ["In", 0.7844, 0.009, 0.0301], ["In", 0.5211, 0.8163, 0.9905], ["In", 0.8021, 0.4629, 0.9852], ["O", 0.9593, 0.8366, 0.8835], ["Sc", 0.5485, 0.4651, 0.7873], ["O", 0.8382, 0.6102, 0.7283], ["O", 0.9571, 0.2497, 0.6361], ["O", 0.3727, 0.3003, 0.9478], ["O", 0.804, 0.2471, 0.5887], ["Sc", 0.2729, 0.284, 0.5872], ["Sc", 0.673, 0.0978, 0.9274], ["O", 0.905, 0.5837, 0.6119], ["O", 0.749, 0.4049, 0.7382], ["Sc", 0.8481, 0.9152, 0.5729], ["O", 0.3216, 0.7785, 0.5203], ["O", 0.2911, 0.587, 0.5609], ["Ta", 0.7932, 0.7351, 0.7411], ["O", 0.295, 0.4119, 0.615], ["O", 0.7942, 0.9703, 0.9067], ["O", 0.4958, 0.1449, 0.6824], ["O", 0.0652, 0.6924, 0.9666], ["Ta", 0.0944, 0.998, 0.8035], ["Sc", 0.8278, 0.0821, 0.7978], ["O", 0.1824, 0.409, 0.8804], ["Sc", 0.6222, 0.7014, 0.8363], ["O", 0.1291, 0.5768, 0.6061], ["Sc", 0.713, 0.1169, 0.6114], ["O", 0.5386, 0.1355, 0.9495], ["O", 0.8751, 0.1042, 0.8578], ["O", 0.4492, 0.8862, 0.7476], ["O", 0.2179, 0.0761, 0.7957], ["O", 0.0553, 0.4932, 0.7417], ["Sc", 0.2865, 0.2977, 0.9025], ["O", 0.5686, 0.861, 0.8207], ["O", 0.1194, 0.6942, 0.7635], ["O", 0.6009, 0.6263, 0.8939], ["Sc", 0.0604, 0.3694, 0.7733], ["O", 0.9167, 0.4373, 0.6733], ["Sc", 0.1386, 0.0021, 0.6989], ["O", 0.744, 0.5332, 0.9367], ["Sc", 0.0731, 0.1386, 0.6335], ["O", 0.978, 0.6643, 0.8371], ["O", 0.9901, 0.2762, 0.8834], ["Sc", 0.0455, 0.8156, 0.7496], ["O", 0.4537, 0.6918, 0.8441], ["O", 0.1417, 0.8911, 0.5635], ["Sc", 0.1263, 0.7125, 0.8246], ["O", 0.423, 0.4028, 0.7541], ["Sc", 0.516, 0.7559, 0.7304], ["O", 0.7566, 0.1407, 0.7484], ["O", 0.8658, 0.8885, 0.0028], ["Sc", 0.5888, 0.5648, 0.5674], ["O", 0.687, 0.2338, 0.6552], ["O", 0.8442, 0.8287, 0.6967], ["Sc", 0.4793, 0.5447, 0.8751], ["Sc", 0.0219, 0.3075, 0.6876], ["O", 0.0282, 0.7734, 0.6181], ["O", 0.3904, 0.2304, 0.5411], ["O", 0.797, 0.6111, 0.8611], ["O", 0.7095, 0.4381, 0.6539], ["Sc", 0.8923, 0.4656, 0.7338], ["O", 0.4124, 0.9975, 0.8063], ["Sc", 0.155, 0.5011, 0.5535], ["Sc", 0.0827, 0.1579, 0.8986], ["O", 0.9627, 0.9778, 0.5348], ["O", 0.2167, 0.3598, 0.539], ["O", 0.9826, 0.0486, 0.7786], ["O", 0.1139, 0.2626, 0.9445], ["Sc", 0.8369, 0.2533, 0.8663], ["O", 0.948, 0.975, 0.6235], ["O", 0.718, 0.0356, 0.6624], ["O", 0.0724, 0.8549, 0.8116], ["O", 0.6163, 0.5459, 0.828], ["Ta", 0.3527, 0.6386, 0.8038], ["Sc", 0.2299, 0.2044, 0.7466], ["O", 0.5989, 0.9842, 0.9003], ["O", 0.4125, 0.5014, 0.8218], ["O", 0.2337, 0.1652, 0.8813], ["Sc", 0.5266, 0.2483, 0.6366], ["O", 0.3237, 0.2436, 0.6996], ["O", 0.0653, 0.0322, 0.8559], ["O", 0.934, 0.385, 0.9653], ["O", 0.0508, 0.6302, 0.6815], ["O", 0.1515, 0.3192, 0.72], ["O", 0.3975, 0.9907, 0.6187], ["O", 0.821, 0.8147, 0.6215], ["O", 0.9396, 0.4619, 0.8011], ["O", 0.5757, 0.5146, 0.7269], ["O", 0.1844, 0.0076, 0.6423], ["Sc", 0.3302, 0.3656, 0.8027], ["Ta", 0.0129, 0.5367, 0.6445], ["O", 0.6686, 0.0326, 0.8102], ["O", 0.663, 0.7575, 0.7147], ["O", 0.3611, 0.2199, 0.7796], ["Sc", 0.3437, 0.1411, 0.8355], ["O", 0.1182, 0.6436, 0.5267], ["O", 0.5802, 0.449, 0.5262], ["O", 0.8263, 0.7854, 0.5444], ["O", 0.5571, 0.4133, 0.8879], ["Ta", 0.9094, 0.5271, 0.8486], ["O", 0.8228, 0.4144, 0.8672], ["O", 0.9983, 0.5273, 0.8927], ["Sc", 0.412, 0.0982, 0.5739], ["Sc", 0.8607, 0.7776, 0.8311], ["O", 0.4182, 0.9285, 0.9716], ["O", 0.1606, 0.9259, 0.7527], ["O", 0.5327, 0.3392, 0.5879], ["O", 0.1015, 0.4222, 0.655], ["O", 0.8629, 0.7396, 0.9436], ["Sc", 0.7243, 0.6842, 0.9208], ["O", 0.6536, 0.6461, 0.6131], ["Sc", 0.315, 0.9585, 0.7618], ["O", 0.6379, 0.9588, 0.7312], ["O", 0.159, 0.5127, 0.9429], ["O", 0.2484, 0.061, 0.5656], ["O", 0.8213, 0.2368, 0.8103], ["Sc", 0.7936, 0.677, 0.5914], ["O", 0.4478, 0.607, 0.6054], ["Sc", 0.1349, 0.7293, 0.5797], ["Ta", 0.947, 0.8523, 0.6505], ["O", 0.7175, 0.6128, 0.542], ["O", 0.2756, 0.7621, 0.6018], ["O", 0.4572, 0.6768, 0.6868], ["O", 0.5975, 0.3272, 0.8094], ["O", 0.3438, 0.5587, 0.9038], ["Sc", 0.413, 0.5408, 0.7182], ["O", 0.2978, 0.7764, 0.8072], ["Sc", 0.8071, 0.3236, 0.6405], ["O", 0.0464, 0.1479, 0.5712], ["O", 0.4903, 0.6343, 0.5275], ["O", 0.6153, 0.2283, 0.5154], ["Ta", 0.1096, 0.0296, 0.5468], ["Sc", 0.5563, 0.9418, 0.5959], ["O", 0.042, 0.8773, 0.6933], ["O", 0.2283, 0.5866, 0.8319], ["Ta", 0.5172, 0.3176, 0.5349], ["Sc", 0.0415, 0.3873, 0.9182], ["Sc", 0.459, 0.0258, 0.9132], ["Sc", 0.9447, 0.2734, 0.5678], ["Sc", 0.4165, 0.8541, 0.8394], ["O", 0.1901, 0.3118, 0.7937], ["O", 0.5633, 0.113, 0.601], ["O", 0.0149, 0.4176, 0.5533], ["O", 0.4716, 0.6467, 0.7676], ["Sc", 0.6497, 0.1189, 0.7073], ["O", 0.3777, 0.926, 0.8844], ["O", 0.7332, 0.7257, 0.7926], ["Sc", 0.7017, 0.8926, 0.68], ["Sc", 0.7194, 0.2788, 0.7716], ["O", 0.2847, 0.0509, 0.7163], ["Sc", 0.2631, 0.9259, 0.6032], ["O", 0.991, 0.0505, 0.9248], ["O", 0.503, 0.3687, 0.6755], ["O", 0.8403, 0.9301, 0.8307], ["O", 0.7235, 0.7857, 0.8704], ["O", 0.1817, 0.2421, 0.6319], ["O", 0.1247, 0.0615, 0.4949], ["Sc", 0.6884, 0.9318, 0.8563], ["Ta", 0.2092, 0.5499, 0.8914], ["O", 0.8797, 0.3045, 0.5114], ["O", 0.1428, 0.6842, 0.8873], ["Sc", 0.533, 0.7161, 0.6357], ["O", 0.6927, 0.221, 0.8896], ["Ta", 0.6328, 0.4068, 0.698], ["Ta", 0.9273, 0.9828, 0.883], ["Ta", 0.557, 0.9874, 0.7773], ["O", 0.5858, 0.8598, 0.6451], ["Sc", 0.4571, 0.2507, 0.7321], ["Sc", 0.3565, 0.1067, 0.6656], ["O", 0.2854, 0.5186, 0.6823], ["Sc", 0.304, 0.5579, 0.6227], ["O", 0.4858, 0.9902, 0.5417], ["O", 0.3813, 0.2017, 0.6188], ["O", 0.4833, 0.797, 0.5837], ["O", 0.3769, 0.3009, 0.8529], ["Ta", 0.3877, 0.7035, 0.5594], ["Sc", 0.0002, 0.702, 0.9105], ["Sc", 0.2412, 0.3603, 0.6709], ["O", 0.4198, 0.3787, 0.4944], ["O", 0.6112, 0.2768, 0.7269], ["O", 0.6528, 0.7866, 0.9578], ["O", 0.7149, 0.9818, 0.5799], ["O", 0.0767, 0.1366, 0.6932], ["Sc", 0.1574, 0.5843, 0.7243], ["O", 0.7221, 0.0239, 0.9752], ["O", 0.467, 0.1349, 0.8697], ["Sc", 0.7732, 0.8857, 0.9558], ["O", 0.9488, 0.3184, 0.7388], ["Sc", 0.5506, 0.2711, 0.8637], ["Sc", 0.6905, 0.4883, 0.8812], ["O", 0.9053, 0.793, 0.7709], ["O", 0.5293, 0.1142, 0.7571], ["O", 0.2952, 0.5801, 0.756]]}, "definitions": "The barrier for holes is the channel's valence edge less the insulator's, and that for electrons is the insulator's conduction edge less the channel's. By our own rule, the glass's valence edge passes over one filled level for every 20 anions, which in oxides usually puts it 0.2 to 0.7 eV under the highest, and with nitrogen can put it further. Its conduction edge passes over up to as many empty levels that are spread over fewer than ten atoms.", "notes_on_the_results": {"caveats": ["The channel has next to no gap in this calculation, and any that the real one has would lower the barrier for electrons."]}, "run_times": ["r²SCAN and HSE06 on the channel's crystal in our DFT code (8 atoms): 59 s on 16 vCPUs (AMD EPYC).", "melt, quench and vibrations of the glass with PET-MAD, 6 runs (108 atoms): 968 to 3,310 s each on 4 vCPUs (AMD EPYC, Intel Xeon).", "r²SCAN relaxation of the glass in our DFT code, 6 runs (108 atoms): 245 to 1,300 s each on 16 vCPUs (AMD EPYC, Intel Xeon).", "levels of the glass in our DFT code, once with HSE06 and twice with dielectric-dependent PBE0, 6 runs (108 atoms): 256 to 630 s each on 16 vCPUs (AMD EPYC, Intel Xeon).", "melt and quench of the insulator on the channel with PET-MAD, 10 runs (278 atoms): 1,258 to 1,585 s each on 16 vCPUs (AMD EPYC).", "r²SCAN relaxation of the stack in our DFT code, 10 runs (278 atoms): 503 to 849 s each on 16 vCPUs (AMD EPYC, Intel Xeon)."]}